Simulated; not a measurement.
{"formula": "LiCrP2S6", "space_group": "C2/c", "property": "band gap", "method": {"name": "HSE06, without phonons or spin–orbit coupling", "program": "dft", "known_error": "In our tests on 44 magnetic insulators of 3d metals, HSE06 missed the measured gap, mostly an edge of absorption, by 0.7 eV on average, and was usually too wide."}, "notes": ["Whether the gap is direct is judged in the zone of the magnetic cell, which is twice as large as the crystal's primitive cell and folds its bands.", "HSE06 can open a false gap in a magnetic chalcogenide, pnictide or intermetallic compound of V, Cr, Fe, Co or Ni that is really a metal, or make a real gap far too wide: in one of our tests three times the measured one.", "Excitations within a partly filled d shell can absorb light far below this gap.", "The remaining notes are on the crystal's structure and ground state.", "r²SCAN+rVV10 can choose the wrong magnetic order, or give one to a crystal that really has none."], "structure": {"cell": {"a": 6.778, "b": 10.339, "c": 11.69, "beta": 94.69}, "sites": [["Li", "4e", 0, 0.1508, 0.25], ["Cr", "4e", 0, 0.5126, 0.25], ["P", "8f", 0.1492, 0.1638, 0.7188], ["S", "8f", 0.149, 0.3309, 0.6274], ["S", "8f", 0.1559, 0.3453, 0.1396], ["S", "8f", 0.1947, 0.0043, 0.6241]], "relaxed_in": "r²SCAN+rVV10", "starting_structure": "a guess, made by putting other elements into another crystal's structure, and relaxing or resizing it with learned potentials"}, "values": {"band_gap_eV": 3.04, "gap_type": "direct", "least_direct_gap_eV": 3.04}, "ground_state": {"method": "r²SCAN+rVV10", "program": "dft", "energy_above_hull_meV_per_atom": 0, "band_gap_eV": 2.26, "magnetic_order": "antiferromagnetic"}, "run_times": {"this_property": ["HSE06 single point with band energies (40 atoms, 8 k-points, bands at 5 k-points, spin-polarised): 67 s on 32 vCPUs (Intel Xeon)."]}}